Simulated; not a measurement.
{"material": "amorphous SiO₂/largely crystalline HfO₂ with an oxide layer of 75% Ta and 25% In", "family": "dipole layers between amorphous silica and largely crystalline hafnia", "design": {"dopant": "In", "codopant": "Ta", "share": 75}, "added_cations_1e14_per_cm2": {"In": 1.81, "Ta": 5.44}, "method": "Learned potentials made this structure. NEP89 quenched the two films, and PET-MAD relaxed them, and then, with every mass set to 25 u, melted the middle of the stack at 5000 K, held it at 3200 K for 4.5 ps, cooled it to 1400 K in 9 ps and then to 100 K, and relaxed it. r²SCAN at 500 eV (PAW, Γ point, dipole correction) then relaxed it for up to 12 steps, towards 0.12 eV/Å. Atoms tagged 0 stayed where the potentials put them, and those tagged 2 moved as one body. The undoped stacks' and crystalline oxides' values were calculated beforehand in the DFT code, with the same PAW files. A threshold shift is the vacuum step of a blank, which is the same stack with a layer of HfO₂, less this stack's.", "check_against_measurements": "This method missed its check: for six elements, differences between mean shifts were 0.32 V off, where 0.25 was allowed and predicting no change gives 0.44. That supports a large change's direction, and not its size. The other quantities are unchecked. No measured shift was compared for In.", "limits": "There is no silicon channel, gate metal or fixed charge, and the layer was put at the interface by hand. The potentials have no explicit long-range electrostatics. PET-MAD's energies favour large dipoles more than r²SCAN's do, so it probably exaggerates differences between layers. The slab's free faces can set its gap. The melt's height is fixed by an assumed volume for each oxide, which the added thickness mostly repeats.", "note": "This is one small glass. Its step scatters from glass to glass by 0.6 to 1.2 V, depending on the layer, so only the mean of many is a prediction. A state's shares are as the DFT code divides it among the atoms, and another division would give other shares.", "zero_of_the_shifts": "The blank only adds HfO₂ to HfO₂, which should shift nothing, yet its vacuum step lies 0.26 ± 0.05 V from that of the stack with no layer, for an unknown cause. So the zero of these shifts is unsure by about that much, and those from the blank were mostly more negative than the measured ones. This layer's mean shift is negative from the blank and positive from the stack with no layer, so the calculation doesn't show which way it moves a threshold.", "threshold_shift_of_all_cells_V": {"mean": -0.148, "standard_error": 0.063, "cells": 125, "mean_from_the_stack_with_no_layer": 0.108}, "r2SCAN": {"vacuum_step_hafnia_less_silica_eV": 0.12, "slab_gap_eV": 3.325, "highest_filled_state_shares": {"Si": 0.02, "O": 0.96, "Hf": 0.0, "Ta": 0.01, "In": 0.01}, "lowest_empty_state_shares": {"Si": 0.4, "O": 0.55, "Hf": 0.0, "Ta": 0.05, "In": 0.0}, "threshold_shift_V": -1.986, "largest_force_left_eV_per_angstrom": 0.095, "dopants": {"In": {"effective_coordination_number": 4.58, "oxygen_bond_angstrom": 2.12, "share_of_its_oxygens_on_Si": 0.6, "share_of_its_oxygens_on_Hf": 0.5}, "Ta": {"effective_coordination_number": 4.74, "oxygen_bond_angstrom": 1.929, "share_of_its_oxygens_on_Si": 0.44, "share_of_its_oxygens_on_Hf": 0.48}}, "Si_O_Si_bridges": 40, "oxygens_on_one_Si": 16, "O_O_bonds": 0}, "structure_from_the_learned_potentials": {"cell_angstrom": [10.5, 10.5, 30.0], "elements": "Si O O O O Si O Si O O O O O O O O Si O O O O Si Si O Si Si Si Si O O O O O O O O O Si O O O Si Si O O O Si O Si Si Si Si O O Si O O O O O O O Si Si O O Si Si O Si O O O O O O O Hf O O O O O O Hf Hf Hf Hf Hf Hf Hf O O Hf Hf Hf Hf Hf Hf Hf Hf Hf Hf O O O O O Hf O O O Hf O O Hf O O O O O O O O O O O O O Hf O O Hf O O O O O Hf O O O O O Ta In O Ta O O O Ta Ta Ta O O O O O O O O O O O In Ta O O O", "tags": "00000110011001011111111110001000100000011011111001110100100101001111111022111212111212111222212111111221221221112122111222122212221122221112211211111111111111111111111111", "positions_angstrom": [[9.438, 1.567, 7.521], [3.667, 6.087, 7.68], [10.252, 8.343, 5.9], [7.912, 2.169, 7.674], [0.241, 3.894, 8.802], [2.127, 6.998, 15.027], [3.629, 2.887, 15.364], [0.986, 3.529, 7.428], [6.335, 0.138, 7.435], [1.831, 5.587, 14.048], [7.331, 9.972, 11.943], [3.45, 8.221, 9.203], [4.907, 9.695, 5.543], [1.067, 1.868, 11.124], [9.073, 8.654, 8.4], [8.774, 9.565, 16.422], [10.302, 7.517, 13.377], [5.955, 1.608, 11.866], [1.404, 5.643, 10.346], [6.648, 0.628, 14.175], [5.463, 3.997, 10.569], [5.562, 5.552, 10.975], [4.826, 3.926, 14.999], [0.627, 7.732, 14.772], [10.464, 5.059, 9.901], [6.342, 1.71, 7.79], [2.511, 9.424, 8.613], [1.383, 8.343, 6.104], [9.514, 8.941, 13.191], [2.467, 2.821, 7.551], [5.47, 8.047, 7.484], [5.261, 2.635, 6.974], [8.373, 3.808, 13.195], [9.355, 0.16, 6.74], [1.267, 4.969, 6.754], [10.402, 2.577, 6.665], [9.43, 6.233, 9.14], [3.481, 10.419, 5.955], [10.253, 1.352, 8.915], [1.678, 10.207, 9.741], [5.494, 6.491, 9.598], [2.72, 5.62, 6.434], [4.046, 9.006, 13.842], [9.491, 4.732, 11.127], [5.858, 1.779, 9.32], [8.079, 1.875, 16.057], [2.442, 2.362, 11.849], [7.583, 8.795, 6.155], [6.082, 9.27, 6.62], [5.221, 2.404, 10.667], [6.103, 0.224, 12.705], [9.054, 7.649, 9.564], [2.229, 6.995, 5.67], [9.819, 10.387, 10.997], [9.071, 9.065, 6.811], [2.196, 9.582, 5.385], [7.619, 0.67, 18.474], [1.453, 8.596, 7.71], [3.56, 4.339, 5.767], [7.021, 5.735, 11.712], [3.37, 10.364, 7.595], [8.612, 8.065, 10.971], [4.518, 7.212, 8.492], [3.714, 2.834, 6.454], [5.487, 8.354, 17.166], [9.207, 6.308, 13.256], [8.822, 9.468, 11.86], [8.453, 5.145, 12.365], [2.988, 7.738, 13.605], [0.47, 0.709, 10.205], [3.631, 2.121, 10.768], [3.457, 1.497, 5.524], [0.272, 9.86, 22.589], [3.776, 2.086, 22.797], [0.005, 0.967, 18.132], [7.266, 8.393, 19.212], [5.35, 8.35, 14.556], [7.275, 0.614, 24.177], [5.382, 8.598, 20.931], [7.271, 9.86, 22.59], [2.749, 0.938, 17.057], [7.73, 3.687, 18.661], [2.065, 0.76, 20.004], [5.523, 7.02, 24.608], [9.039, 2.144, 19.141], [3.774, 0.612, 24.176], [0.326, 9.958, 20.472], [7.206, 10.03, 20.406], [0.171, 4.703, 20.499], [2.023, 8.451, 23.073], [9.024, 3.204, 23.093], [9.022, 4.578, 24.562], [2.025, 1.764, 24.613], [7.627, 4.943, 16.874], [5.524, 8.45, 23.073], [9.11, 7.376, 19.32], [2.029, 2.209, 18.508], [5.343, 7.467, 19.079], [3.814, 9.639, 16.826], [3.931, 4.58, 20.354], [3.779, 10.075, 20.517], [7.273, 5.87, 24.187], [3.773, 5.871, 24.187], [0.667, 0.474, 15.43], [9.023, 7.019, 24.608], [5.522, 9.825, 24.54], [0.263, 3.288, 19.058], [2.021, 4.578, 24.562], [5.525, 3.202, 23.094], [5.352, 3.62, 13.523], [4.734, 9.827, 12.595], [3.77, 8.995, 18.825], [0.273, 5.87, 24.186], [3.316, 10.114, 14.836], [3.772, 4.61, 22.608], [0.274, 0.614, 24.176], [5.894, 5.97, 17.598], [10.293, 8.966, 18.775], [5.784, 5.863, 20.282], [0.272, 4.612, 22.606], [5.523, 4.579, 24.561], [7.274, 4.612, 22.607], [1.639, 8.975, 17.158], [0.274, 2.089, 22.797], [9.026, 9.823, 24.541], [2.022, 7.02, 24.606], [0.977, 2.955, 14.275], [3.774, 7.334, 22.791], [0.272, 7.333, 22.789], [9.024, 8.449, 23.073], [3.538, 6.31, 19.264], [9.067, 0.695, 20.537], [2.025, 3.203, 23.093], [9.024, 1.762, 24.615], [7.273, 7.333, 22.79], [7.276, 2.088, 22.798], [5.551, 3.429, 20.99], [5.504, 0.55, 20.313], [7.221, 4.534, 20.5], [5.526, 1.763, 24.615], [2.025, 9.825, 24.541], [2.029, 3.936, 20.968], [8.83, 5.836, 20.608], [3.769, 9.859, 22.588], [0.068, 10.012, 16.916], [7.115, 2.675, 14.227], [9.142, 8.686, 21.02], [2.238, 1.632, 15.052], [1.401, 3.062, 16.698], [1.519, 5.969, 16.362], [4.326, 5.462, 15.215], [2.297, 5.851, 12.108], [7.291, 0.354, 16.632], [0.716, 4.331, 15.546], [3.558, 3.334, 18.882], [2.322, 3.971, 12.103], [5.436, 0.37, 16.673], [4.158, 6.033, 11.724], [2.689, 1.475, 13.172], [0.554, 6.355, 19.427], [1.968, 8.834, 20.98], [7.101, 6.228, 15.328], [9.441, 4.418, 15.927], [0.861, 7.223, 12.174], [8.657, 6.351, 17.755], [2.0, 7.117, 18.149], [5.476, 6.886, 15.854], [9.006, 3.314, 20.937], [3.302, 7.605, 16.091], [6.158, 3.686, 15.947]]}, "structure_after_r2SCAN": {"cell_angstrom": [10.5, 10.5, 30.0], "elements": "Si O O O O Si O Si O O O O O O O O Si O O O O Si Si O Si Si Si Si O O O O O O O O O Si O O O Si Si O O O Si O Si Si Si Si O O Si O O O O O O O Si Si O O Si Si O Si O O O O O O O Hf O O O O O O Hf Hf Hf Hf Hf Hf Hf O O Hf Hf Hf Hf Hf Hf Hf Hf Hf Hf O O O O O Hf O O O Hf O O Hf O O O O O O O O O O O O O Hf O O Hf O O O O O Hf O O O O O Ta In O Ta O O O Ta Ta Ta O O O O O O O O O O O In Ta O O O", "tags": "00000110011001011111111110001000100000011011111001110100100101001111111022111212111212111222212111111221221221112122111222122212221122221112211211111111111111111111111111", "positions_angstrom": [[9.438, 1.567, 7.521], [3.667, 6.087, 7.68], [10.252, 8.343, 5.9], [7.912, 2.169, 7.674], [0.241, 3.894, 8.802], [2.046, 7.025, 14.995], [3.477, 2.977, 15.378], [0.986, 3.529, 7.428], [6.335, 0.138, 7.435], [1.753, 5.631, 13.998], [7.272, 10.01, 11.935], [3.45, 8.221, 9.203], [4.907, 9.695, 5.543], [1.048, 1.89, 11.103], [9.073, 8.654, 8.4], [8.611, 9.664, 16.426], [10.242, 7.539, 13.332], [5.93, 1.654, 11.861], [1.384, 5.688, 10.311], [6.556, 0.673, 14.176], [5.455, 4.023, 10.547], [5.54, 5.576, 10.966], [4.682, 4.0, 14.99], [0.559, 7.764, 14.717], [10.453, 5.065, 9.898], [6.342, 1.71, 7.79], [2.511, 9.424, 8.613], [1.383, 8.343, 6.104], [9.43, 8.948, 13.17], [2.467, 2.821, 7.551], [5.47, 8.047, 7.484], [5.261, 2.635, 6.974], [8.258, 3.81, 13.146], [9.355, 0.16, 6.74], [1.267, 4.969, 6.754], [10.402, 2.577, 6.665], [9.43, 6.233, 9.14], [3.481, 10.419, 5.955], [10.253, 1.352, 8.915], [1.67, 10.207, 9.738], [5.498, 6.496, 9.579], [2.72, 5.62, 6.434], [3.945, 9.081, 13.817], [9.475, 4.729, 11.119], [5.841, 1.795, 9.314], [7.922, 1.939, 16.067], [2.408, 2.421, 11.831], [7.583, 8.795, 6.155], [6.082, 9.27, 6.62], [5.199, 2.435, 10.657], [6.041, 0.267, 12.702], [9.007, 7.638, 9.555], [2.229, 6.995, 5.67], [9.797, 10.386, 10.99], [9.071, 9.065, 6.811], [2.196, 9.582, 5.385], [7.402, 0.776, 18.468], [1.453, 8.596, 7.71], [3.56, 4.339, 5.767], [7.002, 5.776, 11.681], [3.37, 10.364, 7.595], [8.541, 8.098, 10.939], [4.518, 7.212, 8.492], [3.714, 2.834, 6.454], [5.325, 8.474, 17.157], [9.173, 6.304, 13.233], [8.758, 9.494, 11.838], [8.412, 5.151, 12.337], [2.921, 7.781, 13.557], [0.458, 0.708, 10.21], [3.609, 2.162, 10.761], [3.457, 1.497, 5.524], [0.048, 10.026, 22.581], [3.552, 2.252, 22.789], [-0.198, 1.083, 18.111], [7.061, 8.52, 19.217], [5.241, 8.458, 14.561], [7.051, 0.779, 24.17], [5.15, 8.724, 20.913], [7.047, 10.025, 22.582], [2.569, 1.031, 17.046], [7.542, 3.831, 18.642], [1.859, 0.887, 19.992], [5.299, 7.186, 24.6], [8.834, 2.276, 19.122], [3.55, 0.778, 24.168], [0.125, 10.096, 20.472], [7.003, 10.169, 20.402], [-0.048, 4.824, 20.488], [1.799, 8.617, 23.065], [8.8, 3.37, 23.085], [8.798, 4.744, 24.554], [1.8, 1.929, 24.605], [7.477, 5.063, 16.871], [5.3, 8.616, 23.065], [8.906, 7.515, 19.308], [1.832, 2.319, 18.498], [5.139, 7.607, 19.075], [3.642, 9.738, 16.803], [3.714, 4.715, 20.338], [3.572, 10.198, 20.509], [7.048, 6.036, 24.18], [3.549, 6.036, 24.179], [0.516, 0.577, 15.412], [8.798, 7.185, 24.6], [5.298, 9.99, 24.532], [0.067, 3.394, 19.054], [1.797, 4.744, 24.554], [5.3, 3.368, 23.086], [5.218, 3.658, 13.521], [4.656, 9.894, 12.574], [3.566, 9.124, 18.801], [0.049, 6.035, 24.178], [3.166, 10.169, 14.799], [3.547, 4.776, 22.6], [0.05, 0.779, 24.168], [5.728, 6.083, 17.58], [10.141, 9.08, 18.763], [5.577, 5.998, 20.247], [0.048, 4.777, 22.599], [5.299, 4.744, 24.554], [7.05, 4.778, 22.599], [1.46, 9.057, 17.09], [0.05, 2.254, 22.79], [8.802, 9.989, 24.533], [1.798, 7.185, 24.598], [0.86, 3.046, 14.232], [3.549, 7.5, 22.783], [0.048, 7.499, 22.782], [8.8, 8.615, 23.065], [3.33, 6.437, 19.228], [8.861, 0.839, 20.518], [1.801, 3.368, 23.085], [8.8, 1.928, 24.607], [7.049, 7.499, 22.782], [7.051, 2.254, 22.791], [5.327, 3.58, 20.975], [5.294, 0.677, 20.317], [7.004, 4.67, 20.493], [5.302, 1.928, 24.607], [1.8, 9.991, 24.534], [1.813, 4.094, 20.959], [8.61, 5.975, 20.577], [3.544, 10.024, 22.58], [-0.107, 10.123, 16.912], [6.989, 2.746, 14.255], [8.933, 8.835, 20.999], [2.086, 1.72, 15.032], [1.213, 3.15, 16.681], [1.397, 6.023, 16.321], [4.188, 5.544, 15.176], [2.265, 5.915, 12.091], [7.101, 0.428, 16.631], [0.554, 4.407, 15.517], [3.334, 3.468, 18.869], [2.285, 4.031, 12.057], [5.25, 0.48, 16.627], [4.141, 6.072, 11.698], [2.617, 1.56, 13.172], [0.34, 6.456, 19.398], [1.752, 8.972, 20.968], [6.941, 6.313, 15.299], [9.28, 4.493, 15.915], [0.793, 7.268, 12.116], [8.469, 6.505, 17.72], [1.778, 7.238, 18.134], [5.322, 6.972, 15.854], [8.788, 3.451, 20.917], [3.175, 7.678, 16.062], [6.011, 3.781, 15.941]]}, "run_times": ["melt and quench of 2 cells with the learned potential PET-MAD, 64 runs (170 atoms): 2,376 to 5,275 s each on 4 vCPUs (AMD EPYC, Intel Xeon).", "r²SCAN relaxation, 128 runs (170 atoms): 103 to 959 s each on 16 vCPUs (AMD EPYC, Intel Xeon).", "HSE06 single point, 4 runs (170 atoms): 453 to 756 s each on 16 vCPUs (AMD EPYC, Intel Xeon)."]}